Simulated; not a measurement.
{"step": "Ru(CH3C(O)CHC(CH2)O)(acac)2* → Ru(acac)2* + CH3C(O)CHC(CH2)O*", "abbreviations": {"acac": "acetylacetonate, C5H7O2"}, "face": "Ru(10-15)", "about": "Part of a network of reactions for the thermal atomic layer deposition of Ru on itself. The slab was cut from the crystal at rev-vdW-DF2's lattice (a = 2.711, c = 4.276 Å), and is 7.2 Å thick, with its lowest 50% of atoms held. It has narrow (0001) terraces, between steps of both close-packed sorts. In rev-vdW-DF2's tests of this slab with Cl, CO and an adatom, a finer k-mesh than the energies' moved an energy of adsorption by up to 0.01 eV (0.6%), a wider cell (where the site was the same) by 0.01 eV (0.6%), and more held layers by 0.13 eV (7.0%), where the percentages are of those energies' mean size.", "method": "Plane-wave PAW DFT in our DFT code. rev-vdW-DF2 made the structures and vibrations, from starts that learned potentials proposed, and r²SCAN+rVV10, optB88-vdW and RPBE are single points on those structures. optB88-vdW is close kin to rev-vdW-DF2, so their agreement shows little, and RPBE has no dispersion, so it binds large fragments too weakly. A star marks what is adsorbed. Each fragment is alone in its cell on a clean face, where a film that grows is crowded and rough. Energies are electronic, with no zero-point energy unless they say so. The slab is Ru100, with its lowest 50 atoms held, in a cell of 1.69 nm² by 25 Å, with a dipole correction. Its k-mesh is 2×2 shifted for structures and 2×2 shifted for energies, which are extrapolated from a Gaussian smearing of 0.2 eV. Each energy had a search for lower electronic states. rev-vdW-DF2's also tested for a magnet, and the other methods have spin only where it found one. Wavenumbers are with the slab held still, so by the reduced mass the stretch of a bond to one of its atoms is too low, by up to about half where that atom is much the lighter. Reactants and products are each at their lowest found, and apart, from runs that aren't among those timed here. Atoms count as bonded within 1.22 times the sum of their covalent radii plus 0.1 Å, and hollows of different stacking aren't told apart.", "search": "The learned potential PET-MAD began 32 scans, and refined the lowest, which it also tried at 24 other places. Another learned potential climbed from 32 copies of the lowest tops. DFT tried 1 of the lowest paths, and a lower one may exist. Moves between sites and conformers are taken to be faster than the step. One calculator jumped between all these structures, which is the likely cause of any warning on its trajectory's energy.", "known_errors": ["Against 15 barriers of small molecules on Ru, Rh, Ir and NiAl, derived from measurements (three are those of functionals that match molecular beams, one of them RPBE), the mean absolute error was 0.41 eV (46% of the mean size) in rev-vdW-DF2, 0.50 (55%) in r²SCAN+rVV10, 0.35 (39%) in optB88-vdW and 0.16 (18%) in RPBE. On average rev-vdW-DF2 put the 7 from the gas 0.56 eV (77%) too low, the 5 splittings on the surface 0.29 eV (31%) too low and the 3 recombinations 0.28 eV (22%) too high. In rev-vdW-DF2, 29 differences between them of over 0.2 eV (0.87 on average) were 58% off, and 86% had the right sign. So rev-vdW-DF2 missed our pass mark (0.2 eV and 25%, with differences under 50% off and 85% right in sign). RPBE met it. Trends between faces are barely tested. No measured case had a halogen, a precursor or a large ligand, or was on Mo or a silicide.", "In all 26 whole reactions that were checked against tabulated enthalpies (of metal halides, carbonyls and RuO₄), all four methods put the way from the gaseous precursor to the film too far uphill, by a mean 1.6 to 1.9 eV a molecule (47% to 57% of the mean size). Their spread doesn't show this error, and how it's shared among the steps is unknown.", "A random 162 steps were searched again on PET-MAD alone, about three times as hard and from another seed. In rev-vdW-DF2 its top was over 0.1 eV lower (about 14% of a typical barrier) in 24, and that much higher in 11. Only 10 of the lower ones were converged saddles that lead to the products, and those were at most 0.5 eV lower.", "As a test of the program alone, VASP made r²SCAN+rVV10 single points on the same structures for 1099 steps of smaller fragments without spin. Its barriers differed from our DFT code's by a mean 0.004 eV (0.6% of their mean size), and by at most 0.03."], "outcome": "The top is a saddle that was converged on DFT's forces, with a negative curvature along its mode. DFT relaxations from its two sides gave the structures before and after it. Those could stop at 0.05 eV/Å, so either may be a shelf and no true minimum.", "top_above_the_reactants_eV": {"rev-vdW-DF2": 0.7, "r²SCAN+rVV10": 0.71, "optB88-vdW": 0.66, "RPBE": 0.36, "range": "0.35 eV, 58% of their mean size (0.05 eV without RPBE)"}, "reaction_energy_eV": {"rev-vdW-DF2": -1.34, "r²SCAN+rVV10": -1.43, "optB88-vdW": -1.19, "RPBE": -1.61, "range": "0.42 eV, 30% of their mean size (0.24 eV without RPBE)", "signs": "agree"}, "rates": {"about": "By transition-state theory, at kT/h over the highest in free energy of the top and the two sides, with no tunnelling, diffusion or count of equivalent paths. Where two fragments meet, a constant is per site, and is to be multiplied by both coverages. The adsorbate's atoms vibrate harmonically on a rigid slab, with imaginary modes and those under 50 cm⁻¹ raised to that, which understates the entropy of what is loosely bound.", "°C": [200, 300, 400], "forward": {"rev-vdW-DF2_zero_point_change_to_the_top_eV": -0.05, "rev-vdW-DF2_prefactor_over_the_top_at_300_°C_per_s": "7.1e+13", "log10_rate_constant_per_s": {"rev-vdW-DF2": [6.9, 8.2, 9.1], "r²SCAN+rVV10": [6.8, 8.1, 9.0], "optB88-vdW": [7.2, 8.4, 9.3], "RPBE": [10.5, 11.1, 11.6], "range": [3.7, 3.0, 2.6], "range_without_RPBE": [0.4, 0.3, 0.3]}}, "backward": {"rev-vdW-DF2_zero_point_change_to_the_top_eV": -0.01, "rev-vdW-DF2_prefactor_over_the_top_at_300_°C_per_s": "7.8e+12", "log10_rate_constant_per_s": {"rev-vdW-DF2": [-8.7, -4.9, -2.3], "r²SCAN+rVV10": [-9.8, -5.8, -3.0], "optB88-vdW": [-6.8, -3.3, -0.9], "RPBE": [-8.0, -4.3, -1.8], "range": [3.0, 2.5, 2.1], "range_without_RPBE": [3.0, 2.5, 2.1]}}}, "in_rev-vdW-DF2": {"apart": {"Ru(CH3C(O)CHC(CH2)O)(acac)2*": "Ru to 2 Ru; C to 1 Ru (×8); O to 1 Ru (×4)", "Ru(acac)2*": "Ru to 5 Ru; C to 1 Ru (×4); O to 1 Ru (×3)", "CH3C(O)CHC(CH2)O*": "C to 1 Ru (×2); O to 1 Ru (×2)"}, "along_the_path": {"before": {"eV_against_the_top_on_the_structures_mesh": -0.54, "parting_Ru1–O14_Å": 2.26, "bonded": "Ru to 3 Ru; C to 1 Ru (×7); O to 1 Ru (×4)"}, "top": {"eV_against_the_top_on_the_structures_mesh": 0.0, "parting_Ru1–O14_Å": 2.38, "bonded": "Ru to 4 Ru; C to 1 Ru (×7); O to 2 Ru; O to 1 Ru (×3)"}, "after": {"eV_against_the_top_on_the_structures_mesh": -1.58, "parting_Ru1–O14_Å": 3.32, "bonded": "Ru to 5 Ru; C to 1 Ru (×6); O to 1 Ru (×5)"}}, "at_the_top": {"bonds_to_the_slab_Å": {"Ru1–Ru(s)": [2.46, 2.58, 2.8, 2.86], "C2–Ru(s)": [2.15], "C5–Ru(s)": [2.21], "O6–Ru(s)": [2.38, 2.39], "C7–Ru(s)": [2.24], "O14–Ru(s)": [2.13], "C21–Ru(s)": [2.21], "C23–Ru(s)": [2.28], "O28–Ru(s)": [2.01], "C35–Ru(s)": [2.19], "C37–Ru(s)": [2.44], "O42–Ru(s)": [2.01]}, "own_bonds_Å": {"C2–C5": 1.46, "C5–O6": 1.34, "C5–C7": 1.45, "C7–C9": 1.42, "C9–C10": 1.51, "Ru1–O14": 2.38, "C9–O14": 1.33, "C15–C19": 1.51, "Ru1–O20": 2.17, "C19–O20": 1.26, "C19–C21": 1.45, "C21–C23": 1.45, "C23–C24": 1.52, "C23–O28": 1.34, "C29–C33": 1.5, "Ru1–O34": 2.03, "C33–O34": 1.27, "C33–C35": 1.45, "C35–C37": 1.44, "C37–C38": 1.51, "C37–O42": 1.33}, "bader_charge_e": -1.79, "bader_charges_e": {"Ru1": 0.71, "C2": -0.19, "C5": 0.55, "O6": -1.06, "C7": -0.12, "C9": 0.62, "C10": 0.02, "O14": -1.09, "C15": -0.01, "C19": 0.84, "O20": -1.12, "C21": -0.16, "C23": 0.54, "C24": 0.02, "O28": -1.01, "C29": -0.0, "C33": 0.78, "O34": -1.06, "C35": -0.17, "C37": 0.57, "C38": 0.03, "O42": -1.05}, "work_function_eV": {"clean": 4.87, "with_it": 4.14}, "d_band_centre_of_the_bonded_atoms_when_clean_eV": -1.41, "largest_move_of_a_slab_atom_Å": 0.24, "wavenumbers_cm-1": "105i 53 61 64 72 75 84 93 100 103 107 117 138 142 143 153 156 161 163 165 184 191 195 204 208 232 236 265 279 292 305 329 334 335 350 360 369 387 389 392 417 474 486 489 508 513 552 565 576 595 611 616 617 632 762 794 818 819 837 848 880 881 886 903 953 958 968 970 983 985 992 998 1003 1004 1006 1124 1128 1140 1172 1214 1242 1264 1267 1280 1313 1323 1330 1341 1343 1345 1370 1375 1382 1386 1397 1408 1409 1409 1412 1413 1418 1425 1427 1445 1450 1477 2846 2875 2905 2914 2929 2942 2945 2976 2983 2989 2994 3008 3023 3024 3027 3028 3031 3035 3052 3073", "structure_Å": "Ru1 0.00 0.00 0.92; C2 -1.18 4.98 1.56; H3 -2.26 4.84 1.42; H4 -0.94 5.66 2.40; C5 -0.40 3.74 1.54; O6 -0.82 2.65 0.88; C7 0.91 3.70 2.15; H8 1.24 4.64 2.62; C9 1.86 2.65 2.20; C10 3.21 2.95 2.80; H11 3.46 4.02 2.77; H12 3.21 2.61 3.86; H13 3.99 2.39 2.27; O14 1.64 1.36 1.98; C15 -3.31 0.89 2.79; H16 -2.70 1.69 2.35; H17 -4.36 1.01 2.47; H18 -3.28 0.98 3.89; C19 -2.72 -0.46 2.43; O20 -1.46 -0.57 2.42; C21 -3.64 -1.56 2.27; H22 -4.66 -1.31 2.58; C23 -3.45 -2.98 2.03; C24 -4.62 -3.87 2.42; H25 -4.54 -4.10 3.50; H26 -4.60 -4.81 1.85; H27 -5.59 -3.38 2.23; O28 -2.26 -3.62 1.98; C29 1.76 -3.68 2.40; H30 0.74 -3.91 2.73; H31 2.51 -3.93 3.16; H32 1.98 -4.29 1.51; C33 1.81 -2.23 2.02; O34 0.68 -1.71 1.78; C35 3.04 -1.45 2.00; H36 2.92 -0.42 2.35; C37 4.36 -2.01 2.04; C38 5.49 -1.21 2.65; H39 5.32 -0.13 2.58; H40 5.57 -1.49 3.72; H41 6.44 -1.45 2.16; O42 4.59 -3.31 1.89; Ru(s) 0.21 0.16 -1.53; Ru(s) -2.31 0.29 -0.74; Ru(s) -1.04 -2.00 -0.74; Ru(s) 2.06 1.17 -0.10; Ru(s) -0.30 6.01 -0.11; Ru(s) 1.10 3.70 -0.08; Ru(s) -1.06 2.59 -1.48; Ru(s) -3.69 -1.84 0.08; Ru(s) -2.26 -4.24 0.07; Ru(s) 3.59 -1.09 -0.09; Ru(s) 4.86 -3.46 -0.09"}}, "notes": ["Whatever has over nine atoms other than H is in a wider cell than the rest. Each energy is taken against its own cell's clean slab."], "run_times": ["a search for a fragment's poses with the learned potential PET-MAD (142 atoms): 1,549 s on 16 vCPUs (AMD EPYC).", "a search for a step's saddles with the learned potential PET-MAD (142 atoms): 3,752 s on 16 vCPUs (Intel Xeon).", "rev-vdW-DF2 search for a saddle and its ends in our DFT code, with the learned potential PET-MAD choosing the steps (142 atoms): 1,822 s on 16 vCPUs (Intel Xeon).", "rev-vdW-DF2 relaxation of a slab in our DFT code (100 atoms): 60 s on 16 vCPUs (AMD EPYC).", "rev-vdW-DF2 single point on a slab in our DFT code, with a search for lower electronic states, 3 runs (100 to 142 atoms): 44 to 780 s each on 16 vCPUs (AMD EPYC).", "r²SCAN+rVV10 single point on a slab in our DFT code, with a search for lower electronic states, 2 runs (100 to 142 atoms): 226 to 328 s each on 16 vCPUs (AMD EPYC).", "optB88-vdW single point on a slab in our DFT code, with a search for lower electronic states, 2 runs (100 to 142 atoms): 54 to 73 s each on 16 vCPUs (AMD EPYC).", "RPBE single point on a slab in our DFT code, with a search for lower electronic states, 2 runs (100 to 142 atoms): 59 to 78 s each on 16 vCPUs (AMD EPYC, Intel Xeon).", "searches for saddles and their ends with a learned potential, and not DFT (142 atoms): 57 s on one shared H100.", "rev-vdW-DF2 force constants of an adsorbate by finite differences in our DFT code, 7 runs (142 atoms): 1,680 to 4,966 s each on 16 vCPUs (AMD EPYC, Intel Xeon)."]}